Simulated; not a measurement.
{"formula": "Y2MgHf", "space_group": "P4/mmm", "property": "magnetic ground state among collinear orders", "method": {"name": "r²SCAN", "program": "dft", "known_error": "On metals with no moment on V to Ni or in an f shell in our tests, it told rightly whether a magnet has a net moment or is an antiferromagnet in 4 of 7, gave moments to 7 of 18 that have no magnetic order, and made weak magnets' moments several times too large. Its competing phases and elements may have used any of our builds. Put on one zero, their energies agreed within 0.13 meV per atom in nine of ten, but about one magnetic run in fifty ended in another state."}, "notes": ["The moments are spins alone, and a site's is that within a sphere whose radius is about 0.4 of its atom's shortest bond.", "The values with spin–orbit coupling rest on a further run, with no atom moved and the spins started along c. All the others leave it out."], "caution": "Some of these results are doubtful; see the notes after them.", "values": {"magnetic_order": "antiferromagnetic", "kind_of_order_is_decided_in_this_method": true, "net_moment_μB_per_formula_unit": 0.0, "site_moments_μB": {"Hf": [0.29, -0.29]}, "with_spin_orbit": {"sizes_of_spin_moments_μB": {"Hf": 0.31}}, "without_it_on_the_same_k_points": {"sizes_of_spin_moments_μB": {"Hf": 0.34}}, "list_of_orders": [{"order": "the ground state's order (spins opposed in all of the Hf–Hf pairs at 3.42 Å and none at 9.35 Å)", "energy_meV_per_magnetic_atom": -7.8}, {"order": "no moments", "energy_meV_per_magnetic_atom": 0}]}, "structure": {"cell": {"a": 3.434, "c": 9.31}, "sites": [["Y", "2g", 0, 0, 0.2566], ["Mg", "1c", 0.5, 0.5, 0], ["Hf", "1d", 0.5, 0.5, 0.5]], "relaxed_in": "r²SCAN", "starting_structure": "a calculated one from the Alexandria database"}, "ground_state": {"method": "r²SCAN", "program": "dft", "energy_above_hull_meV_per_atom": 94}, "notes_on_the_results": {"notes": ["By their coarse meshes of k-points, the list's energies can be several meV off.", "Spins are opposed in all of the Hf–Hf pairs at 3.43 Å and in none at 4.86 Å. The spins form alternating (110) layers, 2.4 Å apart. DFT often gives a metal weak moments that the real one lacks, so this one's may not be real.", "This is the lowest state found from ten collinear starts. The list's distances and energies, per Hf, are from rougher runs with fewer k-points, on the structure relaxed from parallel spins. With the two compared states relaxed and with the full k-points, this state lies 4.6 meV per Hf below the state without moments."]}}